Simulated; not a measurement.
{"series": "The resistance of grain boundaries in TaC (rock salt): the misorientation of the (113) twin, on other planes through [1-10]", "what_changes": "the plane's inclination to (113). A member keeps its usual name, which may be another description of the same boundary.", "about": "These values are gathered from the members' own records, and the series may have further members that aren't given here. A pair of members is compared in the methods that have both. The methods disagree on it if two put it in opposite orders, each by more than any stated margin, and it's otherwise too close to tell if one is within that margin. Signs are counted likewise. A percentage is null where the mean size is within the margin. Agreement between methods doesn't show that they're right.", "quantities": [{"quantity": "the specific resistance at 300 K, in fΩ m²", "methods_and_checks": ["Landauer transmission from plane-wave DFT, in r²SCAN, PBEsol, LAK (the meta-GGA of Lebeda, Aschebrock and Kümmel) and PBEsol+SOC (with spin–orbit coupling), across one flat, ordered boundary that r²SCAN relaxed from potentials' proposals. The resistance leaves out the perfect crystals' ballistic one. We found no usable measurement of the resistance of a boundary or fault in such a compound. On elemental metals' clean boundaries this method missed its lab check, as in earlier studies, since real polycrystals resisted up to several times as much."], "members": [{"member": "Σ11 (113)[1-10] symmetric tilt boundary, at 0.0°", "r²SCAN": 0.924, "PBEsol": 0.91, "LAK": 0.911, "PBEsol+SOC": 0.922}, {"member": "Σ11 (332)[1-10] symmetric tilt boundary, at 90.0°", "note": "Few or none of the search's random starts led straight to this form, so a lower one may well exist. In the transmission's longer slab r²SCAN leaves a force of 0.27 eV/Å on a relaxed atom.", "r²SCAN": 1.93, "PBEsol": 1.87, "LAK": 1.96, "PBEsol+SOC": 1.85}], "agreement": {"margin": 0.02, "all methods": {"on_each_member's_sign": {"agree": 2, "disagree": 0}, "on_each_pair's_order": {"agree": 1, "disagree": 0}}, "PBEsol against r²SCAN": {"on_each_member's_sign": {"agree": 2, "disagree": 0}, "on_each_pair's_order": {"agree": 1, "disagree": 0}, "mean_difference": -0.037, "mean_absolute_difference_as_percent_of_the_mean_size": 2.6, "mean_absolute_difference_in_changes_between_members_as_percent_of_their_mean_size": 4.6}, "LAK against r²SCAN": {"on_each_member's_sign": {"agree": 2, "disagree": 0}, "on_each_pair's_order": {"agree": 1, "disagree": 0}, "mean_difference": 0.0085, "mean_absolute_difference_as_percent_of_the_mean_size": 1.5, "mean_absolute_difference_in_changes_between_members_as_percent_of_their_mean_size": 4.3}, "PBEsol+SOC against r²SCAN": {"on_each_member's_sign": {"agree": 2, "disagree": 0}, "on_each_pair's_order": {"agree": 1, "disagree": 0}, "mean_difference": -0.041, "mean_absolute_difference_as_percent_of_the_mean_size": 2.9, "mean_absolute_difference_in_changes_between_members_as_percent_of_their_mean_size": 7.8}}}]}